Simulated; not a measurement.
{"formula": "Mg3HgS4", "space_group": "P-43m", "property": "point defect", "of": {"defect": "Li on Hg's site"}, "method": {"name": "DD-RSH-CAM supercell at one k-point, with the atoms held where r²SCAN left them after a search in PBEsol, and corrected for its size", "program": "VASP 6.6.1, with our DFT code for the band gap and the permittivities, and pydefect 0.10.1 for the correction", "known_error": "Four deep acceptors' levels were 0.4 to 1.2 eV deeper than measured."}, "notes": ["VASP then ran DD-RSH-CAM on four of the defect's structures and on the perfect cell, with the atoms held. Those are the states that were stable in r²SCAN or might become so, and the hybrid hasn't tested any other charge. The valence-band top is the perfect cell's highest level, moved by r²SCAN's step from its k-point to the true top, and the gap of 3.8 eV is DD-RSH-CAM's by our DFT code. These values leave out spin–orbit coupling, which narrows the ground state's gap by 0.02 eV. DD-RSH-CAM's share of exact exchange falls from 100% at short range to 22% at long range, which is the inverse of the crystal's electronic permittivity, and is half way between at 0.4 Å.", "This Li has no valence electron left to give once the defect's charge is −1, so at +1 the further holes are on the host's atoms. Only the nearest neighbours are listed, so longer bonds may be left out.", "The remaining notes are on the crystal's structure and ground state.", "The gap in r²SCAN is typically 20 to 30% too narrow, by our tests."], "caution": "Some of these results are doubtful; see the notes after them.", "structure": {"cell": {"a": 5.724}, "sites": [["Mg", "3c", 0, 0.5, 0.5], ["Hg", "1a", 0, 0, 0], ["S", "4e", 0.2587, 0.2587, 0.2587]], "relaxed_in": "r²SCAN", "starting_structure": "a calculated one, made by putting other elements into a structure from the Materials Project or the Crystallography Open Database and relaxing it with the learned potential PET-OMat"}, "values": {"host_band_gap_eV": 3.81, "stable_charges": [1, -1], "transition_levels": [{"charges": "+1/-1", "above_valence_band_eV": 1.22, "below_conduction_band_eV": 2.59}]}, "ground_state": {"method": "r²SCAN", "program": "our DFT code", "energy_above_hull_meV_per_atom": 34, "magnetic_order": "none"}, "notes_on_the_results": {"notes": ["Charges from +3 to −1 were calculated, in a supercell of 48 atoms whose images lie 9.9 Å apart. There, at one mean-value k-point, away from Γ, VASP relaxed 15 defect structures with PBEsol, and then, with r²SCAN, the best at each charge that the defect held. A relaxation stops, often at its first step in the second functional, once it is predicted to gain under 4 meV more in the first or 8 meV in the second, and that gain is counted. One that runs out of steps may have up to 50 meV left. The size correction (after Kumagai and Oba) uses a static permittivity of 8.5.", "As the Fermi level rises through the gap, the defect's charge goes from +1 to −1. (+1/−1) lies 1.22 eV above the valence-band top and 2.59 eV below the conduction-band bottom. It takes more than one electron at once (negative U), and there the charge 0 lies 0.25 eV higher.", "Counting from the valence-band top, the study from r²SCAN's energies, in HSE06's gap of 3.0 eV, has (+1/0) unsettled at 0.17 eV; (0/−1) at 0.87 eV. That puts (0/−1) 2.11 eV below HSE06's conduction-band bottom. That study's energy at a charge of 0 isn't plain r²SCAN's, whose self-interaction tends to spread a carrier. The trapped hole's energy is taken from its orbital, as calculated in the same structure without that carrier.", "At a charge of −1, it has 4 S at 2.46 to 2.49 Å, where Hg had 4 S at 2.57 Å. At a charge of +1, it has 4 S at 2.32 to 2.48 Å, where Hg had 4 S at 2.57 Å, and lies 0.4 Å off the site, and 2 S atoms have moved 1.1 Å off their sites, and two S have formed a bond of 2.12 Å.", "With self-interaction taken out, the study in r²SCAN traps a hole 0.87 eV from the valence-band top, at a charge of 0. Methods can differ by half an eV or more on such a carrier, even on one structure.", "Another form of this crystal is 4 meV per atom lower, so this one may be unstable to a distortion that this supercell can't hold."]}, "run_times": {"this_property": ["Our DFT code, r²SCAN DFPT permittivity and Born charges with their ground state (8 atoms, 5×5×5 k-mesh, further k-points of its own for the field's response): 29 s on 4 vCPUs (AMD EPYC).", "Our DFT code, RPA@r²SCAN dielectric matrix at one q-point with its ground state (8 atoms, 4 k-points, 782 empty bands, 150 eV screening cutoff): 13 s on 16 vCPUs (AMD EPYC).", "Our DFT code, DD-RSH-CAM single point (8 atoms, 54 k-points): 19 s on 16 vCPUs (AMD EPYC).", "Our DFT code, DD-RSH-CAM's screened stand-in single point with band energies (8 atoms, 54 k-points, bands at 2 k-points): 31 s on 16 vCPUs (AMD EPYC).", "Our DFT code, r²SCAN single point (8 atoms, 54 k-points): 3 s on 4 vCPUs (AMD EPYC 9R45).", "Our DFT code, HSE06 single point with band energies (8 atoms, 54 k-points, bands at 2 k-points): 20 s on 16 vCPUs (AMD EPYC).", "Our DFT code, r²SCAN single point with band energies (8 atoms, 5×5×5 k-mesh, bands at 4 k-points): 5 s on 4 vCPUs (Intel Xeon 6975P-C).", "Our DFT code, r²SCAN DFPT Γ-point phonons, permittivity and Born charges with their ground state (8 atoms, 5×5×5 k-mesh, further k-points of its own for the field's response): 23 s on 16 vCPUs (AMD EPYC).", "pydefect, finite-size charge corrections, 22 runs: 2 to 3 s each on 4 vCPUs, summing to 46 s.", "Its runs, timed or not, include those on the perfect crystal, and the semilocal search for the defect's structures."]}}